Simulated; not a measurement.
{"formula": "Rb2CrO3", "space_group": "C2/c", "property": "band gap", "method": {"name": "HSE06, without phonons or spin–orbit coupling", "program": "dft", "known_error": "In our tests on 44 magnetic insulators of 3d metals, HSE06 missed the measured gap, mostly an edge of absorption, by 0.7 eV on average, and was usually too wide."}, "notes": ["The least direct gap is taken within one spin.", "HSE06's band edges were sought on its k-mesh, at points where the ground state's bands lie at or near their edges, and where its own levels pointed to a narrower gap. So a place that symmetry doesn't fix is usually taken from those bands, and is only rough.", "Excitations within a partly filled d shell can absorb light far below this gap.", "Coordinates of k are in the reciprocal axes of the conventional cell.", "The remaining notes are on the crystal's structure and ground state.", "r²SCAN+U can choose the wrong magnetic order, or give one to a crystal that really has none."], "caution": "The crystal's structure or ground state is in some doubt; see the notes after the results.", "structure": {"cell": {"a": 10.313, "b": 7.317, "c": 5.432, "beta": 95.58}, "sites": [["Rb", "8f", 0.1617, 0.1451, 0.2248], ["Cr", "4e", 0, 0.5734, 0.25], ["O", "4e", 0, 0.8121, 0.25], ["O", "8f", 0.1156, 0.4648, 0.4748]], "relaxed_in": "r²SCAN+U (U = 1 eV on Cr)", "starting_structure": "a calculated one from the Alexandria database"}, "values": {"band_gap_eV": 3.44, "gap_type": "indirect", "valence_top_at": "Γ", "conduction_bottom_at": "zone-boundary point k = (1, 0, 0)", "least_direct_gap_eV": 3.47, "least_direct_gap_at": "near k = (0.45, 0, 0.01)", "sizes_of_the_largest_moments_within_atomic_spheres_μB": {"Cr": 1.6}}, "ground_state": {"method": "r²SCAN+U", "program": "dft", "energy_above_hull_meV_per_atom": 12, "band_gap_eV": 1.79, "magnetic_order": "ferromagnetic", "kind_of_order_is_decided_in_this_method": false}, "notes_on_the_results": {"notes": ["Both edges belong to the majority spin.", "The remaining notes are on the crystal's structure and ground state.", "The magnetic order is undecided, since the lowest states are too close to rank with confidence."]}, "run_times": {"this_property": ["HSE06 single point with band energies (12 atoms, 36 k-points, bands at 6 k-points, spin-polarised): 16 s on 16 vCPUs (AMD EPYC)."]}}